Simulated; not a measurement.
{"formula": "Pd12CuAg3", "space_group": "P4/mmm", "property": "a calculation that gave no result", "of": {"calculation": "magnetocrystalline anisotropy", "settings": {"functional": "r2SCAN", "self-consistent": false}}, "method": {"name": "magnetocrystalline anisotropy, for the crystal as relaxed in r²SCAN", "program": "dft"}, "caution": "The crystal's structure or ground state is in some doubt; see the notes after the results.", "structure": {"cell": {"a": 3.931, "c": 15.65}, "sites": [["Pd", "1a", 0, 0, 0], ["Pd", "1b", 0, 0, 0.5], ["Pd", "2g", 0, 0, 0.2451], ["Pd", "4i", 0, 0.5, 0.1178], ["Pd", "4i", 0, 0.5, 0.3727], ["Cu", "1c", 0.5, 0.5, 0], ["Ag", "1d", 0.5, 0.5, 0.5], ["Ag", "2h", 0.5, 0.5, 0.2455]], "relaxed_in": "r²SCAN", "starting_structure": "a calculated one from the Alexandria database"}, "ground_state": {"method": "r²SCAN", "program": "dft", "energy_above_hull_meV_per_atom": 9, "magnetic_order": "ferromagnetic", "kind_of_order_is_decided_in_this_method": false}, "notes_on_the_results": {"notes": ["The anisotropy is not settled, since its moments vanish in this functional.", "The remaining notes are on the crystal's structure and ground state.", "The magnetic order is undecided, since the lowest states are too close to rank with confidence. DFT often gives a metal weak moments that the real one lacks, so this one's may not be real."]}, "run_times": {"this_calculation": ["r²SCAN single point with force-theorem magnetic anisotropy, stopped by an error, 3 runs (16 atoms, 200 k-points, spin-polarised): 91 s to 4.0 min each on 16 vCPUs (AMD EPYC), summing to 9.1 min."]}}